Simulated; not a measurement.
{"formula": "Fe4RhPd4", "space_group": "I4/mmm", "property": "magnetic moments under pressure", "method": {"name": "r²SCAN, from cells of slightly less and more volume with the shape and atoms relaxed, at 0 K", "program": "dft", "known_error": "In our tests of r²SCAN on three strongly magnetic metals, the net moment's fall with pressure was within 12% of the measured one in two of them, but three times too small in YFe₂, and in 29 crystals whose d ln m/d ln V was 1 or more, another meta-GGA found no magnetic order in half, and typically differed by a factor of two in the rest."}, "notes": ["The remaining notes are on the crystal's structure and ground state.", "r²SCAN puts the magnetic metals Cr, Fe and Co too low in energy beside many of their compounds, so one that has been made can seem unstable, most of all where that element is among its competing phases.", "r²SCAN can give a metal moments that are too large, or that the real one lacks, and can choose the wrong order."], "caution": "Some of these results are doubtful; see the notes after them.", "structure": {"cell": {"a": 7.865, "c": 4.028}, "sites": [["Fe", "8i", 0.3336, 0, 0], ["Rh", "2a", 0, 0, 0], ["Pd", "8h", 0.3298, 0.3298, 0]], "relaxed_in": "r²SCAN", "starting_structure": "a calculated one from the Alexandria database"}, "values": {"log_moment_slope_with_log_volume": 0.37, "hydrostatic_bulk_modulus_GPa": 183}, "ground_state": {"method": "r²SCAN", "program": "dft", "energy_above_hull_meV_per_atom": 87, "magnetic_order": "ferromagnetic"}, "notes_on_the_results": {"notes": ["With 2% less and more volume (steps of 0.02 in ln V), and the shape and atoms relaxed, in the same magnetic order, the pressure changes by +3.84 and −3.49 GPa, which is a bulk modulus of 183 GPa. Each 1% of volume changes a by 0.30% and c by 0.39%.", "The integral of the spin density's size, which is 1.85 μB per atom, changes by −0.77% when squeezed and by +0.69% when stretched, so d ln m/d ln V is 0.37. The net moment changes by −0.101 and +0.084 μB per formula unit.", "Its elastic constants didn't settle whether the structure is mechanically stable, and these results are for it with its symmetry kept.", "The remaining notes are on the crystal's structure and ground state.", "The ground state leaves out spin–orbit coupling, which is strong on Rh, and can change or remove the moments, and with them the order and any gap."]}, "run_times": {"this_property": ["r²SCAN relaxation in a fixed cell, 7 runs (9 atoms, 768 k-points, spin-polarised): from 16 s (1 step) to 33 s (3 steps) on 16 vCPUs, summing to 2.6 min."]}}